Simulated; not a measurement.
{"formula": "NiGa2CrO6", "space_group": "C2/c", "property": "phonon spectrum", "method": {"name": "harmonic phonons by finite displacements in r²SCAN+U", "program": "The DFT code for the forces and phonopy 4.13 for the interpolation, with our own scripts for the force constants and sums", "known_error": "In our tests on crystals that r²SCAN makes magnetic metals, the highest optical frequency at Γ, without any longitudinal shift, was typically 4% from the measured one and at worst 19% (12 crystals), but it gave a stable ferromagnet (hcp Co) a large imaginary mode in two programs."}, "notes": ["The force constants are from frozen waves at 6 distinct wavevectors, on a superlattice that is at least 10 Å across.", "The electrons are smeared by 0.15 eV, which weakens any anomaly that comes from the Fermi surface.", "The sums over the modes are given whether or not the crystal survives to each temperature, and leave out anharmonicity, thermal expansion, the electrons' part and the spins' part.", "The k-points can move a metal's low modes far: in our tests a denser mesh raised one by half in one metal, and made a large imaginary one real in another.", "An instability that the Fermi surface causes between the calculated wavevectors could be missed, as could a weak one to a uniform strain.", "The Debye temperature is that of a Debye spectrum with the same mean frequency, and can lie far from the usual one, which rests on the sound waves.", "The dispersion's lines are in the reciprocal axes of the conventional cell, and run from Γ up to the wave that doubles the primitive cell. A point with * is interpolated, which is least sure for the lowest branches, and can make a real mode imaginary.", "Wavevectors q are in the reciprocal axes of the conventional cell.", "The remaining notes are on the crystal's structure and ground state.", "r²SCAN+U can choose the wrong magnetic order, or give one to a crystal that really has none."], "caution": "Some of these results are doubtful; see the notes after them.", "structure": {"cell": {"a": 9.421, "b": 8.807, "c": 5.117, "beta": 98.77}, "sites": [["Ni", "4e", 0, 0.0847, 0.25], ["Ga", "8f", 0.1889, 0.4047, 0.301], ["Cr", "4e", 0, 0.7371, 0.25], ["O", "8f", 0.1058, 0.2519, 0.088], ["O", "8f", 0.1135, 0.0968, 0.6286], ["O", "8f", 0.1306, 0.4139, 0.6313]], "relaxed_in": "r²SCAN+U (U = 2.4 eV on Ni and 1 eV on Cr)", "starting_structure": "a calculated one from the Alexandria database"}, "values": {"has_imaginary_modes": false, "highest_frequency_cm-1": 752, "optical_frequencies_at_gamma_cm-1": [114, 136, 141, 154, 169, 172, 173, 181, 182, 199, 204, 215, 218, 242, 250, 252, 257, 276, 278, 279, 279, 307, 313, 333, 351, 356, 360, 363, 370, 383, 405, 423, 423, 427, 432, 444, 454, 475, 476, 490, 500, 550, 568, 568, 608, 618, 621, 637, 645, 646, 664, 675, 696, 705, 708, 719, 752], "frequencies_at_zone_boundary_cm-1": {"q = (1, 0, 0)": [77, 82, 119, 123, 129, 129, 160, 162, 183, 186, 190, 194, 195, 208, 217, 226, 233, 235, 251, 254, 268, 271, 277, 289, 313, 318, 325, 346, 350, 351, 368, 372, 388, 388, 400, 428, 428, 450, 455, 462, 472, 481, 481, 501, 542, 566, 592, 605, 618, 641, 646, 647, 651, 669, 674, 708, 710, 726, 728, 734], "q = (1/2, 1/2, 0)": [82, 84, 100, 101, 126, 156, 164, 167, 170, 176, 179, 190, 190, 214, 218, 223, 232, 236, 244, 244, 263, 273, 285, 305, 310, 314, 332, 343, 352, 355, 364, 384, 391, 396, 399, 425, 440, 448, 449, 458, 467, 474, 489, 495, 563, 564, 576, 604, 632, 637, 641, 644, 657, 670, 674, 682, 708, 710, 735, 742], "q = (0, 0, 1/2)": [107, 107, 126, 126, 136, 136, 159, 159, 178, 178, 186, 186, 196, 196, 218, 218, 231, 231, 247, 247, 260, 260, 309, 309, 322, 322, 334, 334, 372, 372, 374, 374, 394, 394, 414, 414, 455, 455, 468, 468, 478, 478, 518, 518, 571, 571, 595, 595, 625, 625, 637, 637, 667, 667, 677, 677, 730, 730, 741, 741], "q = (1/2, 1/2, 1/2)": [110, 113, 130, 130, 143, 147, 158, 160, 177, 178, 186, 187, 191, 210, 210, 233, 235, 235, 248, 251, 256, 275, 293, 312, 316, 318, 331, 343, 355, 356, 373, 374, 391, 394, 418, 430, 442, 454, 456, 467, 480, 486, 512, 530, 576, 578, 595, 599, 621, 624, 634, 641, 651, 665, 679, 709, 720, 729, 734, 750], "q = (1, 0, 1/2)": [116, 116, 133, 133, 145, 145, 170, 170, 175, 175, 186, 186, 193, 193, 211, 211, 231, 231, 264, 264, 276, 276, 318, 318, 322, 322, 330, 330, 335, 335, 371, 371, 394, 394, 426, 426, 445, 445, 460, 460, 475, 475, 534, 534, 579, 579, 594, 594, 623, 623, 637, 637, 672, 672, 685, 685, 731, 731, 740, 740]}, "dispersion_cm-1": {"(ζ, 0, 0)": {"ζ = 0": [0, 0, 0, 114, 136, 141, 154, 169, 172, 173, 181, 182, 199, 204, 215, 218, 242, 250, 252, 257, 276, 278, 279, 279, 307, 313, 333, 351, 356, 360, 363, 370, 383, 405, 423, 423, 427, 432, 444, 454, 475, 476, 490, 500, 550, 568, 568, 608, 618, 621, 637, 645, 646, 664, 675, 696, 705, 708, 719, 752], "ζ = 1/2*": [56, 56, 119, 124, 130, 145, 146, 159, 171, 173, 187, 194, 196, 210, 213, 232, 235, 236, 255, 262, 264, 279, 283, 287, 303, 311, 329, 344, 348, 363, 368, 373, 386, 394, 409, 427, 436, 441, 450, 455, 469, 473, 494, 496, 557, 566, 576, 606, 624, 639, 644, 647, 662, 665, 669, 680, 704, 721, 725, 747], "ζ = 1": [77, 82, 119, 123, 129, 129, 160, 162, 183, 186, 190, 194, 195, 208, 217, 226, 233, 235, 251, 254, 268, 271, 277, 289, 313, 318, 325, 346, 350, 351, 368, 372, 388, 388, 400, 428, 428, 450, 455, 462, 472, 481, 481, 501, 542, 566, 592, 605, 618, 641, 646, 647, 651, 669, 674, 708, 710, 726, 728, 734]}, "(0, ζ, 0)": {"ζ = 0": [0, 0, 0, 114, 136, 141, 154, 169, 172, 173, 181, 182, 199, 204, 215, 218, 242, 250, 252, 257, 276, 278, 279, 279, 307, 313, 333, 351, 356, 360, 363, 370, 383, 405, 423, 423, 427, 432, 444, 454, 475, 476, 490, 500, 550, 568, 568, 608, 618, 621, 637, 645, 646, 664, 675, 696, 705, 708, 719, 752], "ζ = 1/2*": [59, 76, 103, 111, 131, 136, 148, 155, 165, 182, 186, 195, 203, 208, 218, 222, 227, 241, 250, 252, 253, 277, 293, 302, 308, 316, 335, 340, 346, 360, 364, 382, 383, 397, 401, 430, 435, 447, 448, 464, 467, 483, 488, 493, 543, 570, 581, 609, 617, 637, 640, 645, 646, 665, 674, 706, 706, 708, 732, 743], "ζ = 1": [77, 82, 119, 123, 129, 129, 160, 162, 183, 186, 190, 194, 195, 208, 217, 226, 233, 235, 251, 254, 268, 271, 277, 289, 313, 318, 325, 346, 350, 351, 368, 372, 388, 388, 400, 428, 428, 450, 455, 462, 472, 481, 481, 501, 542, 566, 592, 605, 618, 641, 646, 647, 651, 669, 674, 708, 710, 726, 728, 734]}, "(0, 0, ζ)": {"ζ = 0": [0, 0, 0, 114, 136, 141, 154, 169, 172, 173, 181, 182, 199, 204, 215, 218, 242, 250, 252, 257, 276, 278, 279, 279, 307, 313, 333, 351, 356, 360, 363, 370, 383, 405, 423, 423, 427, 432, 444, 454, 475, 476, 490, 500, 550, 568, 568, 608, 618, 621, 637, 645, 646, 664, 675, 696, 705, 708, 719, 752], "ζ = 1/4*": [61, 69, 120, 121, 138, 146, 152, 162, 171, 179, 180, 185, 190, 205, 215, 221, 226, 238, 248, 254, 265, 268, 299, 301, 322, 327, 333, 337, 348, 361, 373, 380, 391, 393, 414, 422, 444, 449, 457, 458, 473, 474, 504, 515, 557, 571, 578, 606, 622, 633, 637, 638, 645, 665, 673, 686, 715, 721, 732, 750], "ζ = 1/2": [107, 107, 126, 126, 136, 136, 159, 159, 178, 178, 186, 186, 196, 196, 218, 218, 231, 231, 247, 247, 260, 260, 309, 309, 322, 322, 334, 334, 372, 372, 374, 374, 394, 394, 414, 414, 455, 455, 468, 468, 478, 478, 518, 518, 571, 571, 595, 595, 625, 625, 637, 637, 667, 667, 677, 677, 730, 730, 741, 741]}}, "density_of_states": {"bin_width_cm-1": 40, "percent_of_modes": [0, 1, 4, 7, 10, 8, 7, 5, 7, 7, 4, 8, 3, 1, 5, 6, 7, 3, 5]}, "mean_frequency_cm-1": 388, "mean_frequency_by_element_cm-1": {"Ni": 233, "Ga": 247, "Cr": 327, "O": 472}, "debye_temperature_of_the_mean_frequency_K": 745, "widest_gap_cm-1": 0, "zero_point_energy_meV_per_atom": 72.2, "vibrational_free_energy_meV_per_atom": {"50 K": 72, "100 K": 71, "200 K": 64, "298 K": 50, "600 K": -27, "1000 K": -184}, "vibrational_entropy_J_per_K_mol_atoms": {"50 K": 0.6, "100 K": 3.3, "200 K": 10.3, "298 K": 16.8, "600 K": 31.5, "1000 K": 43.5}, "isochoric_heat_capacity_J_per_K_mol_atoms": {"50 K": 1.8, "100 K": 6.4, "200 K": 14.1, "298 K": 18.4, "600 K": 22.9, "1000 K": 24.2}, "isochoric_specific_heat_at_298_K_J_per_g_K": 0.531, "mean_on_site_force_constant_N_per_m": {"Ni": 216, "Ga": 340, "Cr": 386, "O": 240}, "rms_displacement_along_one_axis_at_298_K_Å": {"Ni": 0.065, "Ga": 0.065, "Cr": 0.059, "O": 0.075}, "rms_displacement_along_one_axis_at_0_K_Å": {"Ni": 0.038, "Ga": 0.036, "Cr": 0.036, "O": 0.053}, "rms_displacement_by_axis_at_298_K_Å": {"Ni": {"a": 0.071, "b": 0.062, "c": 0.061}, "Ga": {"a": 0.065, "b": 0.067, "c": 0.063}, "Cr": {"a": 0.062, "b": 0.058, "c": 0.055}, "O": {"a": 0.079, "b": 0.074, "c": 0.071}}}, "ground_state": {"method": "r²SCAN+U", "program": "dft", "energy_above_hull_meV_per_atom": 70, "magnetic_order": "ferromagnetic", "kind_of_order_is_decided_in_this_method": false}, "notes_on_the_results": {"notes": ["The zone's boundary is listed only where a wave doubles the cell. The softest mode there has 33% of its kinetic energy on Ga, 31% on O, 21% on Ni and 15% on Cr, and moves the atoms mostly along c. O moves furthest.", "The spectrum has no gap wider than 6 cm⁻¹.", "It's calculated as a metal, without LO–TO splitting, so if the real crystal has a gap, the top of each band of modes may be too low.", "The forces are those of its calculated ferromagnetic order at 0 K.", "The remaining notes are on the crystal's structure and ground state.", "The magnetic order is undecided, since the lowest states are too close to rank with confidence.", "The gap depends on the order: in r²SCAN+U and on the same k-points, another state, with opposed spins and no net moment, has a gap of 0.20 eV.", "The crystal comes out as a metal with its U, which suits insulators: a U favours moments, and an order of charges or orbitals that would open a gap can be missed."]}, "run_times": {"this_property": ["r²SCAN+U single point, 142 runs (spin-polarised): from 42 s (20 atoms, 240 k-points) to 8.1 min (40 atoms, 120 k-points) on 16 vCPUs, summing to 8.3 h.", "phonopy, phonon spectrum and thermal properties from given force constants (20 atoms): 3 s on 4 vCPUs (AMD EPYC).", "phonopy, phonon density of states from given force constants (20 atoms): 2 s on 4 vCPUs (AMD EPYC).", "phonopy, phonon dispersion from given force constants (20 atoms): 1 s on 4 vCPUs (AMD EPYC).", "Together these used 133 vCPU-hours."]}}